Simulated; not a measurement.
{"formula": "V5Ge3B", "space_group": "P6_3/mcm", "property": "plasma frequency and Fermi velocity", "method": {"name": "r²SCAN", "program": "The DFT code and BoltzTraP2 26.3.1", "known_error": "In our tests on 28 metals, its plasma frequencies missed the measured ones by 13% in the median and were mostly too high, most of all in the magnets Fe and FeSn, at 1.7 and 2.6 times the measured."}, "notes": ["BoltzTraP2 interpolated the bands from 336 irreducible k-points. The sums over the Fermi surface are at 300 K, without spin–orbit coupling. The plasma frequency is Drude's, unscreened. All electrons are taken to have one mean free path λ, which isn't calculated. Correlations that make electrons heavier are left out.", "These are the figures of the magnetic order that is given, and can change much with that order."], "caution": "The crystal's structure or ground state is in some doubt; see the notes after the results.", "structure": {"cell": {"a": 7.344, "c": 4.902}, "sites": [["V", "4d", "1/3", "2/3", 0], ["V", "6g", 0.2416, 0, 0.25], ["Ge", "6g", 0.5997, 0, 0.25], ["B", "2b", 0, 0, 0]], "relaxed_in": "r²SCAN", "starting_structure": "a calculated one from the Materials Project"}, "values": {"plasma_frequency_eV": 1.49, "rms_fermi_velocity_1e5_m_per_s": 1.52, "resistivity_times_mean_free_path_1e-16_ohm_m2": 36.4, "lowest_plasma_frequency_eV": 1.42, "highest_plasma_frequency_eV": 1.63, "resistivity_times_mean_free_path_along_best_axis_1e-16_ohm_m2": 29.9, "resistivity_times_mean_free_path_along_worst_axis_1e-16_ohm_m2": 40.8}, "ground_state": {"method": "r²SCAN", "program": "dft", "energy_above_hull_meV_per_atom": 9, "magnetic_order": "antiferromagnetic"}, "notes_on_the_results": {"notes": ["The plasma frequency is 1.42 eV in the ab plane and 1.63 along c, with a root mean square of 1.49. On their own k-mesh, these sums have 0.47 states per eV and atom at the Fermi level.", "The resistivity times λ is 40.8 × 10⁻¹⁶ Ω m² in the ab plane and 29.9 along c, with a harmonic mean of 36.4.", "The remaining notes are on the crystal's structure and ground state.", "DFT often gives a metal weak moments that the real one lacks, so this one's may not be real."]}, "run_times": {"this_property": ["r²SCAN single point with band energies, 5 runs (18 atoms, 490 k-points, spin-polarised): from 82 s (bands at 64 k-points) to 2.3 min (bands at 320 k-points) on 16 vCPUs (AMD EPYC), summing to 9.2 min.", "BoltzTraP2, band interpolation and Boltzmann transport, 3 runs (18 atoms, 22 bands): from 6 s (64 irreducible k-points) to 6 s (336 irreducible k-points) on 4 vCPUs, summing to 18 s.", "Together these used 2.5 vCPU-hours."]}}